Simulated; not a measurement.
{"formula": "Ba2Cu2Cm2Ti2O11", "space_group": "P4/mmm", "property": "magnetic ground state among collinear orders", "method": {"name": "r²SCAN+U (U = 3 eV on Cu and 1.4 eV on Ti)", "program": "dft", "known_error": "It can choose the wrong order, or give one to a crystal that really has none, and on three antiferromagnets of divalent Cu in our tests, r²SCAN with a U made the strongest coupling 1.3 to 1.9 times the measured one."}, "notes": ["The moments are spins alone, and a site's is that within a sphere whose radius is about 0.4 of its atom's shortest bond.", "A label such as Cm1 counts that element's sites, in the structure's order.", "The values with spin–orbit coupling rest on a further run, with no atom moved and the spins started along c. All the others leave it out.", "Nearly all the compounds of Cm from which the hull is built are copies of like elements' compounds, so a missing competing phase is likelier than usual.", "In our tests on ten oxides and oxychlorides of divalent Cu, the gap in r²SCAN with a U missed measured ones by 0.4 eV on average, and was from 1.0 too narrow to 0.4 too wide.", "With spin–orbit coupling a gap in r²SCAN+U is usually too narrow, so it needn't be nearer the real one than the gap without."], "caution": "Some of these results are doubtful; see the notes after them.", "structure": {"cell": {"a": 3.909, "c": 15.79}, "sites": [["Ba", "2g", 0, 0, 0.2674], ["Cu", "2h", 0.5, 0.5, 0.3926], ["Cm", "1a", 0, 0, 0], ["Cm", "1b", 0, 0, 0.5], ["Ti", "2h", 0.5, 0.5, 0.1262], ["O", "1c", 0.5, 0.5, 0], ["O", "2h", 0.5, 0.5, 0.2433], ["O", "4i", 0, 0.5, 0.113], ["O", "4i", 0, 0.5, 0.4044]], "relaxed_in": "r²SCAN+U (U = 3 eV on Cu and 1.4 eV on Ti)", "starting_structure": "a guess, made by putting other elements into another crystal's structure, with its cell estimated from like compounds, by learned potentials and a fit to DFT's volumes"}, "values": {"magnetic_order": "antiferromagnetic", "kind_of_order_is_decided_in_this_method": true, "net_moment_μB_per_formula_unit": 0.0, "site_moments_μB": {"Cu": [0.59, -0.59], "Cm1": [6.66, -6.66], "Cm2": [6.5, -6.5]}, "with_spin_orbit": {"sizes_of_spin_moments_μB": {"Cu": 0.59, "Cm": {"from": 6.31, "to": 6.49}}}, "without_it_on_the_same_k_points": {"sizes_of_spin_moments_μB": {"Cu": 0.59, "Cm": {"from": 6.5, "to": 6.66}}}, "list_of_orders": [{"order": "the ground state's order (spins opposed in half of the Cm2–Cu pairs at 3.25 Å, all of the Cu–Cu pairs at 3.42 Å, all at 3.91 Å, none of the Cm1–Cm1 pairs at 5.53 Å and half of the Cm1–Cu pairs at 6.77 Å)", "energy_meV_per_magnetic_atom": -77}, {"order": "spins opposed in half of the Cm2–Cu pairs at 3.25 Å, none of the Cu–Cu pairs at 3.42 Å, all at 3.91 Å, none of the Cm1–Cm1 pairs at 5.53 Å and half of the Cm1–Cu pairs at 6.77 Å", "energy_meV_per_magnetic_atom": -76}, {"order": "spins opposed in half of the Cm2–Cu pairs at 3.25 Å, all of the Cu–Cu pairs at 3.42 Å, half at 3.91 Å, all of the Cm1–Cm1 pairs at 5.53 Å and half of the Cm1–Cu pairs at 6.77 Å", "energy_meV_per_magnetic_atom": -37}, {"order": "Cm opposed to Cu (spins opposed in all of the Cm2–Cu pairs at 3.25 Å, none of the Cu–Cu pairs at 3.42 Å, none at 3.91 Å, none of the Cm1–Cm1 pairs at 5.53 Å and all of the Cm1–Cu pairs at 6.77 Å)", "energy_meV_per_magnetic_atom": 0}]}, "ground_state": {"method": "r²SCAN+U", "program": "dft", "energy_above_hull_meV_per_atom": 11}, "notes_on_the_results": {"notes": ["By their coarse meshes of k-points, the list's energies can be several meV off.", "Spins are opposed in half of the Cm2–Cu pairs at 3.24 Å and in all of the Cu–Cu pairs at 3.39 Å. The pairs that O bridges at over 140° are Cu–O–Cu at 3.91 Å (169°), all opposed; and Cm–O–Cm at 5.53 Å (180°), all parallel.", "This is the lowest state found from 14 collinear starts. The list's distances and energies, per Cu or Cm atom, are from rougher runs with fewer k-points, on the structure relaxed from parallel spins. With the two compared states relaxed and with the full k-points, this state lies 79 meV per Cu or Cm atom below the state that parallel spins led to. Some spins of a parallel start turned over by themselves, so there is no relaxed parallel state to compare with. One of the rougher runs did end with its spins parallel, at +13.5 on the list's scale. The list leaves out further states, from −36 up. In the list, the state at 0 is a metal.", "The electrons with a U may settle in several states, and this is the lowest that a search found in this cell.", "The ground state's band edges weren't searched for again with spin–orbit coupling, so its gap with that may be too wide."]}}